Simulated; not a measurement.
{"formula": "Ge4Se9", "space_group": "Pca2_1", "property": "band gap", "method": {"name": "HSE06, without phonons or spin–orbit coupling, but for the values that name the coupling", "program": "dft", "known_error": "In our tests on 150 semiconductors to which it gave 1 to 4 eV, HSE06 missed the measured gap by 0.3 eV on average, and was up to about 1 eV too narrow in ionic ones."}, "structure": {"cell": {"a": 17.842, "b": 7.03, "c": 12.094}, "sites": [["Ge", "4a", 0.0418, 0.1752, 0], ["Ge", "4a", 0.145, 0.6793, 0.498], ["Ge", "4a", 0.1691, 0.8101, 0.9217], ["Ge", "4a", 0.2261, 0.308, 0.934], ["Se", "4a", 0.0082, 0.329, 0.8312], ["Se", "4a", 0.0436, 0.8386, 0.9793], ["Se", "4a", 0.0525, 0.7569, 0.6317], ["Se", "4a", 0.1093, 0.8286, 0.3295], ["Se", "4a", 0.149, 0.2954, 0.0922], ["Se", "4a", 0.1466, 0.341, 0.4809], ["Se", "4a", 0.1774, 0.5366, 0.8083], ["Se", "4a", 0.2157, 0.0538, 0.8058], ["Se", "4a", 0.2432, 0.7878, 0.0811]], "relaxed_in": "r²SCAN+rVV10", "starting_structure": "a measured one from the Crystallography Open Database"}, "values": {"band_gap_eV": 2.28, "gap_type": "direct", "valence_top_at": "Γ", "conduction_bottom_at": "Γ", "least_direct_gap_eV": 2.28, "band_gap_with_spin_orbit_eV": 2.25}, "ground_state": {"method": "r²SCAN+rVV10", "program": "dft", "energy_above_hull_meV_per_atom": 6, "band_gap_eV": 1.68, "magnetic_order": "none"}, "notes_on_the_results": {"notes": ["The gap with spin–orbit coupling is HSE06's, less the 0.03 eV that the coupling takes from the gap in r²SCAN on this structure."]}, "run_times": {"this_property": ["HSE06 single point (52 atoms, 4 k-points): 49 s on 32 vCPUs (AMD EPYC).", "r²SCAN single point (52 atoms, 8 k-points): 72 s on 4 vCPUs (AMD EPYC).", "r²SCAN single point (52 atoms, 36 k-points): 72 s on 16 vCPUs (AMD EPYC).", "r²SCAN single point with band energies, 2 runs (52 atoms, 8 k-points): 37 s (bands at 4 k-points) and 88 s (bands at 27 k-points) on 16 vCPUs (AMD EPYC).", "r²SCAN+SOC single point with band energies (52 atoms, 8 k-points, with a search for the band edges over many further k-points): 26 min on 16 vCPUs (AMD EPYC).", "Together these used 8.4 vCPU-hours.", "Of these, the runs added for a study of the band edges with spin–orbit coupling (methods run: r²SCAN, r²SCAN+SOC) used 8.0 vCPU-hours.", "A calculation may also rest on runs that weren't added for it."]}}